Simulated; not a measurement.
{"fragment": "H", "formula": "H", "covered_by": "Cl*, 6 in the cell, or 3.9 a nm²", "face": "NbSi₂(10-12)", "about": "Part of a network of reactions for the thermal atomic layer deposition of NbSi2 on itself. The slab was cut from the crystal at rev-vdW-DF2's lattice (a = 4.810, c = 6.607 Å), and is 7.6 Å thick, with its lowest 52% of atoms held and Si outermost. In rev-vdW-DF2 it had the lowest surface energy, by only 1 to 3%, of 24 endings of 6 low-index faces that aren't polar, each in its smallest cell, at chemical potentials midway between those of the film's equilibria with its two neighbouring solids. In rev-vdW-DF2's tests of this slab with Cl, CO and an adatom, a finer k-mesh than the energies' moved an energy of adsorption by up to 0.006 eV (0.5%), a wider cell (where the site was the same) by 0.01 eV (1.0%), and more held layers by 0.03 eV (2.5%), where the percentages are of those energies' mean size.", "method": "Plane-wave PAW DFT in our DFT code. rev-vdW-DF2 made the structures and vibrations, from starts that learned potentials proposed, and r²SCAN+rVV10, optB88-vdW and RPBE are single points on those structures. optB88-vdW is close kin to rev-vdW-DF2, so their agreement shows little. RPBE has no dispersion, so it binds large fragments too weakly, to the slab and to each other. A star marks what is adsorbed. Energies are electronic, with no zero-point energy unless they say so. PET-MAD ran with D3 dispersion. The slab is Nb27Si60, with its lowest 45 atoms held, in a cell of 1.53 nm² by 22.5 Å, with a dipole correction. Its k-mesh is 2×2 shifted for structures and 3×3 shifted for energies, which are extrapolated from a Gaussian smearing of 0.2 eV. Each energy had a search for lower electronic states. rev-vdW-DF2's also tested for a magnet, and the other methods have spin only where it found one. In a bond or a structure the slab's atoms are marked (s) and the layer's (l), and z is from the slab's highest atom under the layer alone. Atoms count as bonded within 1.22 times the sum of their covalent radii plus 0.1 Å, and hollows of different stacking aren't told apart. Wavenumbers are with the slab held still, so by the reduced mass the stretch of a bond to one of its atoms is too low, by up to about half where that atom is much the lighter. The layer is held still too, so the stretch of a heavy atom's bond to one of its light atoms can be several times too low. The layer's copies are spectators, and whatever the equation names is added to them. Every structure has that same count, which stay whole on the slab but are arranged anew, and its energy is taken against the layer alone, as its own search arranged it, which needn't be the lowest way. What is added can squeeze the spectators into the rest of a small cell, which can cost more than on a wide face at this coverage. Only a metal atom that is added, bare or in a complex, may bond to spectators, and not if one of its ligands is their like. Any other bond to one counts as another species, and so as another step. Whether such a layer would form, or last at a process's temperature, isn't tested here.", "the_layer_alone_in_rev-vdW-DF2": {"copies_by_their_bonds": {"Cl to 1 Nb and 1 Si": 6}}, "known_errors": ["Against 9 binding energies of H, O and small molecules on Ru, Rh and Ir, derived from measurements, the mean absolute error was 0.33 eV (29% of the mean size) in rev-vdW-DF2, 0.49 (43%) in r²SCAN+rVV10, 0.33 (29%) in optB88-vdW and 0.29 (25%) in RPBE. In rev-vdW-DF2, all of them were too strong. RPBE's error is mostly that of NH₃ and two alkanes, which it binds too weakly or not at all. In rev-vdW-DF2, 7 differences between them of over 0.2 eV (0.61 on average) were 25% off, and 100% had the right sign. So rev-vdW-DF2 missed our pass mark (0.2 eV and 25%, with differences under 50% off and 85% right in sign). Trends between faces are barely tested. No measured case had a halogen, a precursor or a large ligand, or was on Mo or a compound.", "That check is of clean faces. Among spectators only two values were checked, water's binding among O on Ru and CO's barrier to burning among O on Rh (with 0.44 of a layer, against the measured 0.5), and the mean absolute error was 0.18 eV (20% of the mean size) in rev-vdW-DF2, 0.33 (37%) in r²SCAN+rVV10, 0.18 (21%) in optB88-vdW and 0.27 (30%) in RPBE. These are too few for a pass.", "A lower arrangement may exist. A fragment that is no step's reactant has seldom had such a start.", "Of 161 random states and tops on covered faces, a search twice as long from another seed found one lower by over 0.1 eV for 29 (18%), by 1.12 eV at most, and only a higher one for 25. It found one for 1 of the 2 that had none.", "In 14 random cases with no spin in the narrower cells, VASP's r²SCAN+rVV10 gave the saddles' heights over their two ends within 0.008 eV of this program's on average (1.0% of their mean size), and 0.04 eV at worst."], "search": "The learned potential PET-MAD relaxed 62 starts, and then 48 changes to the lowest. Some were set aside, as it bonded to a spectator (3 starts). Another learned potential relaxed the lowest again. DFT relaxed 5 of the proposed structures.", "reaction": "0.5 H2(g) → H*", "its_energy_eV": {"covered": {"rev-vdW-DF2": -0.21, "r²SCAN+rVV10": -0.26, "optB88-vdW": -0.24, "RPBE": -0.16, "range": "0.10 eV, 46% of their mean size (0.05 eV without RPBE)", "signs": "agree"}, "clean": {"rev-vdW-DF2": -0.45, "r²SCAN+rVV10": -0.54, "optB88-vdW": -0.42, "RPBE": -0.32}}, "rise_from_the_clean_face_eV": {"rev-vdW-DF2": 0.24, "r²SCAN+rVV10": 0.29, "optB88-vdW": 0.19, "RPBE": 0.15, "range": "0.14 eV, 64% of their mean size (0.10 eV without RPBE)", "signs": "agree"}, "in_rev-vdW-DF2": {"bonded": "H to 1 Si", "bonded_on_the_clean_face": "H to 1 Nb and 1 Si", "bonds_to_the_slab_Å": {"H1–Si(s)": [1.52]}, "bader_charge_e": -0.62, "work_function_eV": {"the_layer_alone": 4.69, "with_it": 4.75}, "wavenumbers_cm-1": "477 546 1971", "to_the_nearest_spectators_Å": ["H1–Cl(l) 3.59", "H1–Cl(l) 4.57", "H1–Cl(l) 4.59"], "structure_Å": "H1 0.00 0.00 1.66; Si(s) -0.22 0.26 0.18; Cl(l) -3.20 1.63 1.62; Cl(l) 1.29 -4.36 1.21; Cl(l) 4.50 -0.79 1.21"}, "run_times": ["a search for a fragment's layers with the learned potential PET-MAD (107 atoms): 3,596 s on 16 vCPUs (AMD EPYC).", "anneals by molecular dynamics, and relaxations with a learned potential, and not DFT (93 atoms): 113 s on one shared H100.", "relaxations with a learned potential, and not DFT, 2 runs (93 to 94 atoms): 1 to 2 s each on one shared H100.", "rev-vdW-DF2 relaxation of a slab in our DFT code, 10 runs (93 to 94 atoms): 58 to 350 s each on 16 vCPUs (AMD EPYC, Intel Xeon).", "rev-vdW-DF2 single point on a slab in our DFT code, with a search for lower electronic states, 4 runs (93 to 94 atoms): 20 to 257 s each on 16 vCPUs (AMD EPYC).", "a search for a fragment's poses with the learned potential PET-MAD (88 atoms): 64 s on 16 vCPUs (AMD EPYC).", "a search for a fragment's poses among spectators with the learned potential PET-MAD (94 atoms): 302 s on 16 vCPUs (Intel Xeon).", "r²SCAN+rVV10 single point on a slab in our DFT code, with a search for lower electronic states, 2 runs (93 to 94 atoms): 136 to 144 s each on 16 vCPUs (AMD EPYC).", "optB88-vdW single point on a slab in our DFT code, with a search for lower electronic states, 2 runs (93 to 94 atoms): 51 to 76 s each on 16 vCPUs (AMD EPYC, Intel Xeon).", "RPBE single point on a slab in our DFT code, with a search for lower electronic states, 2 runs (93 to 94 atoms): 33 to 43 s each on 16 vCPUs (AMD EPYC).", "rev-vdW-DF2 force constants of an adsorbate by finite differences in our DFT code (94 atoms): 110 s on 16 vCPUs (Intel Xeon)."]}